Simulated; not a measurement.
{"property": "capture of carriers at a defect's level", "host": "wurtzite GaN", "formula": "GaN", "space_group": "P6_3mc", "defect": "Ge on a site of Ga next to Li on a site of Ga", "symbol": "Ge_Ga–Li_Ga", "level": "(0/-1)", "series": ["Capture at the levels of Ge_Ga–Li_Ga in wurtzite GaN", "Capture at the (0/-1) level of Ge_Ga in wurtzite GaN, alone and with a neighbouring defect", "Capture at the (0/-1) level of Li_Ga in wurtzite GaN, alone and with a neighbouring defect"], "method": "Every value is calculated by DFT, and not measured, in our plane-wave PAW DFT code. Each is under its method's name: the screened hybrid HSE06; DD-r²SCAN, which is r²SCAN with a share of 1/ε∞ = 0.184 of unscreened exact exchange; the middle-range hybrid HISS; or plain r²SCAN, whose gap is too narrow. The cell has 156 sites, on r²SCAN's lattice, with one mean-value k-point and smooth cutoffs centred on 480 eV (HSE06 and HISS) and 510 eV (DD-r²SCAN and r²SCAN). Each charge's start came from a search of many sites, shapes and spins in r²SCAN and HSE06, on an earlier build. HSE06 relaxed those starts. To find two states that a downhill path joins, one charge's structure is then given the other charge and relaxed. Each method relaxed both states at those spins, and followed each along the line through the minima, with closed shells kept unpolarised. Lower electronic states were searched for at both minima's structures, and not at the other points. The points take a looser SCF tolerance than the default, which moved a test's energy by under 0.2 meV. Where the carrier leaves its orbital on the defect, the difference of the two curves is extended as a straight line. Levels have Kumagai and Oba's correction (Phys. Rev. B 89, 195205), and count from that method's own band edges. The ions beyond the cell are added, as a second vibration that a point charge displaces, to the relaxation energies, Huang–Rhys factors, light, barriers and cross-sections. Cross-sections follow Alkauskas, Yan and Van de Walle (Phys. Rev. B 90, 075202), on each method's anharmonic curves. All take HSE06's electron–phonon coupling with the bands within 26 meV of the edge, uncorrected for the cell's charge, and a point charge's Sommerfeld factor at HSE06's harmonic mean mass. That analysis is by our own code. There is no spin–orbit coupling, dispersion term, vibrational entropy or narrowing of the gap by vibrations.", "lab_check": {"result": "This kind missed most of the marks that were set before it was compared with measurements. Only its levels passed. The figures are HSE06's, mostly for Si, Ge and GaN, and no gate oxide or silicon nitride was checked.", "levels": "Passed in HSE06 and DD-r²SCAN, and missed in the other two. 55 of 57 were found, and missed by 0.13 eV on average (10% of the gap), and by up to 0.67. DD-r²SCAN's missed by 0.13, HISS's by 0.18 and r²SCAN's by 0.28. Differences within a host missed by 0.14 eV, which is 90% of their mean size, though those over 0.2 eV had the right sign in 93% of pairs. The only three in oxides (Ga₂O₃ and ZnO) were all about 0.4 eV too shallow (34 to 71% of their depth). HSE06's gaps of GaN and AlN are 8% too narrow, and the other hybrids' 5 to 16% too wide. Oxides' gaps may be further off.", "relaxation_energies": "Missed. 20 were too large by 0.17 eV on average (53% of the measured mean), as an offset and not a factor, and the other hybrids' were larger still. In GaN about 0.07 eV of that comes from how the measured ones are defined. Changes within a host were good to 28%, and those over 0.1 eV had the right sign in 96% of pairs. Ten phonon energies were 37% too low, largely as they leave out the ions beyond the cell.", "light": "Missed. All 16 energies were too low, by 0.45 eV on average (17%; DD-r²SCAN's missed by 12% and HISS's by 11%) and by up to 1.3 in ZnO, though changes over 0.2 eV within a host all had the right sign. Ten widths in GaN were within 11% on average, but their order was unreliable.", "cross_sections": "Missed badly. 30 of 44 got a value. The 16 that release under three times their relaxation energy were off by a median factor of 10, and by up to 10⁵. The other 14 were off by a median factor of about 6,000, and by up to 10¹⁰ or more, nearly all too low, as were all 7 at attractive centres.", "barriers": "Missed. The cross-sections' own had a value for only 11, which missed by 0.02 eV on average, or as much as their size. Of the 16 classical barriers on the curves, 8 were under 0.1 eV, and the rest were 0.12 to 2.3 eV. So a high barrier or a small cross-section here doesn't show that the real capture is slow."}, "known_error": "A random sample, of 69 levels of 25 defects, was repeated in HSE06 in a cell about twice as large, at one k-point. In gaps over 2 eV the levels moved by 0.3% of the gap on average, the relaxation energies by 1.5% of their mean and the barriers by 5% of theirs. In narrower gaps those were 1.3%, 7% and 27%, the last mostly in a few cases. Cross-sections typically moved under twofold, but at worst by over 10⁵ (in Ge). By the later, fuller set of those repeats, about one in nine distances between the minima, and one in seven Huang–Rhys factors, moved by 10% or more. Searching 26 crossings in all coordinates changed their barriers by about 20% of their mean, and lowered 5 by over 0.1 eV. In a small cell, VASP's HSE06 repeated 172 sums of the two relaxation energies to 0.3% of their mean in the wider gaps, and to 0.5% in the narrower. In one more it ended in another electronic state, and was 55% higher. A barrier that rests on an extended curve is rough. Searching 61 defects again, with three times the random moves, found a lower state at 7 of their 183 stable charges (4%).", "definitions": "Q is the mass-weighted distance along the straight line from the higher charge's minimum (x = 0) to the lower's (x = 1). A charge's relaxation energy is its energy at the other's structure above its own minimum. Its phonon energy is from the cell's curvature along Q about that minimum, and its Huang–Rhys factor counts the phonons in its relaxation. A barrier on the curves is the least classical energy at which the two states meet, with the carrier at its band's edge. Tunnelling or a crossing off the line can make a real activation energy far lower, and a repulsive centre's field adds to it. Marcus's is (released − λ)²/4λ, for the mean relaxation energy λ, where the two are within twofold. A capture is inverted if it releases more than the final charge's relaxation energy. Light's energies are vertical ones, between the level and that band's edge. They're given where they lie in the gap and both charges keep the carrier on the defect, and don't show that it glows. A width is at half height, for a Gaussian. It takes one vibration along the line for all those in the cell, and so is narrower than they would give wherever soft and stiff ones both take part. A cross-section is for direct capture by many phonons alone, into one final structure, and is the coefficient over √(3kT/m), with the density-of-states mass. It leaves out capture through excited or hydrogen-like states, other vibrations, Auger capture and light, so a real one can be far larger. The carrier is taken to be in its band, though many oxides trap holes by themselves. A host's atom between the sites, with an empty site beside it, has sometimes just swung aside by about 1 Å, with its bonds whole. A small v is a vacancy.", "notes_with_values_in_HSE06_unless_they_name_another_method": ["Some of these results are doubtful; see the notes after them."], "band_gap_eV": {"HSE06": 3.21, "DD-r²SCAN": 3.69, "HISS": 4.06, "r²SCAN": 2.36}, "level_above_valence_band_eV": {"HSE06": 0.8, "DD-r²SCAN": 1.09, "HISS": 1.23, "r²SCAN": 0.35}, "distance_between_the_minima_u½Å": {"HSE06": 1.83, "DD-r²SCAN": 1.86, "HISS": 1.95, "r²SCAN": 1.47}, "longest_move_of_an_atom_Å": {"HSE06": 0.23, "DD-r²SCAN": 0.23, "HISS": 0.26, "r²SCAN": 0.17}, "part_of_each_relaxation_energy_from_ions_beyond_the_cell_eV": 0.14, "states": [{"charge": 0, "net_spin_μB": 1, "structure_in_HSE06": "One Ge lies on a 4-fold site of Ga, with 4 N at 1.83 to 1.89 Å. One Li lies on a 4-fold site of Ga, with 4 N at 1.95 to 2.43 Å. Those two atoms are 2.99 Å apart.", "relaxation_is_a_rough_one_from_an_extended_curve_in": "r²SCAN", "relaxation_energy_eV": {"HSE06": 0.58, "DD-r²SCAN": 0.67, "HISS": 0.84, "r²SCAN": 0.37}, "phonon_energy_meV": {"HSE06": 36, "DD-r²SCAN": 37, "HISS": 39, "r²SCAN": 30}, "Huang_Rhys_factor": {"HSE06": 14.0, "DD-r²SCAN": 16.0, "HISS": 20.0, "r²SCAN": 9.2}}, {"charge": -1, "net_spin_μB": 0, "structure_in_HSE06": "One Ge lies on a 4-fold site of Ga, with 4 N at 1.82 to 1.90 Å. One Li lies on a 4-fold site of Ga, with 4 N at 2.02 to 2.10 Å. Those two atoms are 3.17 Å apart.", "relaxation_energy_eV": {"HSE06": 0.81, "DD-r²SCAN": 0.84, "HISS": 0.93, "r²SCAN": 0.58}, "phonon_energy_meV": {"HSE06": 44, "DD-r²SCAN": 44, "HISS": 45, "r²SCAN": 44}, "Huang_Rhys_factor": {"HSE06": 17.0, "DD-r²SCAN": 17.0, "HISS": 19.0, "r²SCAN": 12.0}}], "electron_capture": {"reaction": "Ge_Ga–Li_Ga(0) + e⁻ → Ge_Ga–Li_Ga(-1)", "centre": "neutral", "energy_released_eV": {"HSE06": 2.41, "DD-r²SCAN": 2.6, "HISS": 2.83, "r²SCAN": 2.02}, "Marcus's_barrier_eV": {"HSE06": 1.06, "DD-r²SCAN": 1.12, "HISS": 1.07, "r²SCAN": 1.25}, "emitted_light_eV": {"HSE06": 1.6, "DD-r²SCAN": 1.76, "HISS": 1.9, "r²SCAN": 1.44}, "its_width_at_0_K_eV": {"HSE06": 0.47, "DD-r²SCAN": 0.48, "HISS": 0.49, "r²SCAN": 0.45}, "absorbed_light_that_frees_the_carrier_eV": {"HSE06": 3.0, "DD-r²SCAN": 3.27, "HISS": 3.67}, "doubts_on_the_cross_section": "The coupling along the line is very weak, as it is where symmetry forbids it, so other vibrations, or a band just past the edge, may carry the capture.", "direct_multiphonon_cross_section_at_300_K_cm²": {"HSE06": "under 1e-24", "DD-r²SCAN": "under 1e-24", "HISS": "under 1e-24", "r²SCAN": 6.7e-24}, "in_HSE06": {"coupling_eV_per_u½Å": 0.0025, "coupling_taken_at": "Ge_Ga–Li_Ga(0)", "Sommerfeld_factor_at_300_K": 1.0}}, "hole_capture": {"reaction": "Ge_Ga–Li_Ga(-1) + h⁺ → Ge_Ga–Li_Ga(0)", "centre": "attractive", "energy_released_eV": {"HSE06": 0.8, "DD-r²SCAN": 1.09, "HISS": 1.23, "r²SCAN": 0.35}, "barrier_rests_on_an_extended_curve_in": "HSE06, DD-r²SCAN, HISS and r²SCAN", "barrier_on_the_curves_eV": {"HSE06": 0.01, "DD-r²SCAN": 0.07, "HISS": 0.06, "r²SCAN": 0.0}, "Marcus's_barrier_eV": {"HSE06": 0.0, "DD-r²SCAN": 0.04, "HISS": 0.03, "r²SCAN": 0.01}, "emitted_light_eV": {"HSE06": 0.22, "DD-r²SCAN": 0.42, "HISS": 0.39}, "absorbed_light_that_frees_the_carrier_eV": {"HSE06": 1.61, "DD-r²SCAN": 1.93, "HISS": 2.16, "r²SCAN": 0.93}, "direct_multiphonon_cross_section_at_300_K_cm²": {"HSE06": 3.1e-14, "DD-r²SCAN": 9.6e-15, "HISS": 1.1e-14, "r²SCAN": 3.1e-14}, "its_range_among_the_hybrids_in_decades": 0.5, "in_HSE06": {"coupling_eV_per_u½Å": 0.017, "coupling_taken_at": "Ge_Ga–Li_Ga(0)", "Sommerfeld_factor_at_300_K": 12.0, "coefficient_at_300_K_cm³_per_s": 3.1e-07, "cross_section_cm²": {"150 K": 6e-14, "450 K": 2e-14}, "its_activation_energy_near_300_K_eV": -0.03}}, "agreement_between_methods": {"the_level_lies": {"in the gap's lower half": "HSE06, DD-r²SCAN, HISS and r²SCAN"}, "the_lower_barrier_on_the_curves_is": {"the hole's": "HSE06, DD-r²SCAN, HISS and r²SCAN"}, "the_electron's_capture_is": {"inverted": "HSE06, DD-r²SCAN, HISS and r²SCAN"}, "the_hole's_capture_is": {"inverted": "HSE06, DD-r²SCAN and HISS", "not inverted": "r²SCAN"}, "range_of_λ_among_the_hybrids_as_percent_of_its_mean": 24}, "atoms_in_HSE06": {"orbital_that_takes_the_carrier": "By Löwdin's projections at x = 0.5 and one k-point, which can make like atoms differ, it has 63% on N7 (mostly p) and 5% on N10 (mostly p), and 5% on the half of the atoms that is furthest from the defect.", "bonds_and_near_distances_that_change_most_Å_from_0_to_-1": ["N7–Li1 2.426 → 2.033", "N1–Li1 2.008 → 2.099", "N5–Li1 1.952 → 2.020", "N6–Li1 1.953 → 2.020", "Ga3–N7 1.942 → 1.878", "Ga2–N7 1.942 → 1.882"], "columns": "atom | place at x = 0, in Å from the defect's middle | move to x = 1, in Å | moments at x = 0 and 1, in μB | Bader charges likewise", "nearest_atoms": ["Ge1 | 0.00 -0.93 -1.17 | 0.00 0.01 0.01 | 0.00 0.00 | 2.11 2.11", "Li1 | 0.00 0.93 1.17 | 0.00 0.02 0.23 | 0.02 0.00 | 0.87 0.87", "N1 | 0.00 -1.01 0.66 | 0.00 0.00 -0.01 | 0.01 0.00 | -1.72 -1.71", "N2 | 0.00 0.85 -1.81 | 0.00 0.00 -0.01 | 0.00 0.00 | -1.68 -1.67", "N3 | -1.54 -1.80 -1.83 | 0.00 0.00 0.00 | 0.00 0.00 | -1.68 -1.68", "N4 | 1.54 -1.81 -1.83 | 0.00 0.00 0.00 | 0.00 0.00 | -1.68 -1.68", "N5 | 1.66 1.87 0.76 | 0.01 0.01 -0.02 | 0.02 0.00 | -1.73 -1.73", "N6 | -1.66 1.87 0.76 | -0.01 0.01 -0.02 | 0.02 0.00 | -1.73 -1.73", "N7 | 0.00 0.93 3.60 | 0.00 -0.01 -0.17 | 0.70 0.00 | -1.28 -1.73", "Ga1 | -1.65 1.88 3.98 | 0.09 -0.05 -0.02 | 0.02 0.00 | 1.69 1.68", "Ga2 | 1.65 1.88 3.99 | -0.09 -0.05 -0.02 | 0.02 0.00 | 1.69 1.68", "Ga3 | 0.00 -0.97 3.99 | 0.00 0.10 -0.02 | 0.02 0.00 | 1.69 1.68", "N8 | 1.59 1.84 5.95 | 0.01 0.00 0.01 | 0.04 0.00 | -1.67 -1.69", "N9 | -1.60 1.85 5.95 | -0.01 0.00 0.01 | 0.04 0.00 | -1.67 -1.69", "N10 | -0.01 -0.92 5.95 | 0.00 -0.01 0.01 | 0.04 0.00 | -1.67 -1.69"]}, "curves_in_HSE06": {"columns": "x | Q in u½Å | the cell's energy in eV above its own minimum, of Ge_Ga–Li_Ga(0) | of Ge_Ga–Li_Ga(-1). Brackets mark a point that the curve leaves out, as one charge's electrons are changing their state there or before it, and a dash one that wasn't obtained.", "points": ["-2.24 | -4.09 | 2.592 | 5.636", "-1.63 | -2.98 | 1.395 | 3.916", "-0.52 | -0.95 | 0.143 | 1.449", "0.00 | 0.00 | 0.000 | 0.665", "0.25 | 0.46 | 0.033 | 0.386", "0.50 | 0.91 | 0.128 | 0.178", "0.75 | 1.37 | 0.277 | 0.046", "1.00 | 1.83 | (0.441) | 0.000", "1.44 | 2.63 | (0.590) | 0.165", "1.82 | 3.33 | (1.046) | 0.642", "2.17 | 3.96 | (1.837) | 1.456", "2.48 | 4.54 | (3.031) | 2.673"]}, "host_crystal": {"primitive_cell_Å": ["3.1839 0.0000 0.0000", "-1.5920 2.7574 0.0000", "0.0000 0.0000 5.1846"], "supercell_matrix": [[3, -1, 1], [-2, -3, 2], [1, -2, -2]], "nearest_image_Å": 12.6, "means_over_directions_in_r²SCAN": {"optical_permittivity": 5.43, "static_permittivity": 9.95, "mean_longitudinal_optical_phonon_meV": 91}, "masses_of_one_band_and_valley_in_HSE06": {"electron": {"density_of_states": 0.2, "harmonic_mean": 0.2}, "hole": {"density_of_states": 1.4, "harmonic_mean": 0.51}}}, "notes_on_the_results": {"notes_with_values_in_HSE06_unless_they_name_another_method": ["In HSE06 the carrier changes its orbital on the defect between the minima. The curves keep to one orbital, so barriers beyond that change are less sure.", "In DD-r²SCAN the curves leave out one or more points at or between the minima, from where the energy or slope breaks from their trend, so barriers beyond that are less sure."]}, "run_times": ["HSE06 relaxation and search for lower electronic states in our DFT code, 3 runs (156 atoms): 20 to 22 s each on one H100.", "HSE06 in our DFT code: both charges' relaxations, the points of both curves, and the searches for lower electronic states (156 atoms): 232 s on one H100.", "HSE06 relaxation of the perfect supercell, and band edges in the primitive cell, in our DFT code (156 atoms): 19 s on one H200.", "HSE06 electron–phonon couplings with the band edges in our DFT code (156 atoms): 125 s on one H100.", "DD-r²SCAN in our DFT code: both charges' relaxations, the points of both curves, and the searches for lower electronic states (156 atoms): 212 s on one H100.", "DD-r²SCAN relaxation of the perfect supercell, and band edges in the primitive cell, in our DFT code (156 atoms): 17 s on one H200.", "HISS in our DFT code: both charges' relaxations, the points of both curves, and the searches for lower electronic states (156 atoms): 221 s on one H100.", "HISS relaxation of the perfect supercell, and band edges in the primitive cell, in our DFT code (156 atoms): 28 s on one H200.", "r²SCAN in our DFT code: both charges' relaxations, the points of both curves, and the searches for lower electronic states (156 atoms): 931 s on 32 vCPUs (AMD EPYC 9755).", "r²SCAN relaxation of the perfect supercell, and band edges in the primitive cell, in our DFT code (156 atoms): 12 s on one H200."]}